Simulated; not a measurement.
{"material": "amorphous Si₅₁Al₃₄La₁₅ oxynitride with 39% N", "family": "silicate glasses and oxynitrides", "design": {"base": "Si", "second": "La", "second_percent": 15, "third": "Al", "third_percent": 34, "fourth": null, "fourth_percent": 0, "nitrogen": 39}, "nominal_atomic_percent": {"Al": 13.77, "La": 6.08, "N": 23.2, "O": 36.29, "Si": 20.66}, "method": "One cell of this glass, which learned potentials quenched from the melt and DFT then relaxed. One cell's values scatter about the glass's. Springs kept the hot anions from pairing. So fast a quench leaves more disorder than a real glass has, and the composition may really crystallise or unmix. VASP then calculated the cells in r²SCAN+rVV10 at one k-point, without spin. A cell counts as relaxed if no force is over 0.15 eV/Å. A learned potential proposes how the ions follow a strain or a field, and directions in which it slides are pinned. That can leave one cell's modulus a fifth too high. The moduli are Voigt's averages, an upper bound. Neighbours are counted within 1.32 times the cation's usual distance to its three nearest anions, and their means are over the cations. The mean bond length averages each kind of bond's median. The formation energy is from the elements' crystals and molecules, whose runs had their own cutoff and k-meshes, with no correction. The electrons' responses are plain r²SCAN's. The spectrum is of independent electrons on a finer mesh, with the empty bands raised by HSE06's shift. Tauc's line is fitted where α is 30,000 to 200,000 per cm, and no gap is given where it ends well below the cells' lowest transitions. The index is at 633 nm, from ε∞ in a finite field, with that spectrum's dispersion.", "check_against_measurements": {"summary": "Against measurements on dense films and bulk glasses of oxides and oxynitrides, this method's mean error, and its root-mean-square error in a change, were: density 1% low and 5% (45 cases); Young's modulus 18% low and 21% (29 cases); index 1% high and 3% (34 cases); dielectric constant κ 3% low and 37% (76 cases); Tauc gap 13% low and 23% (31 cases, and 1 with no value). Over amorphous materials of all sorts, they were 1% high and 2% for 50 bond lengths, and 1% high and 13% for 53 coordination numbers. No formation energy or thermal conductivity was compared.", "properties": {"density": {"bar": "met", "least_change_taken_as_resolved": "12%"}, "Young's modulus": {"bar": "missed, with an error in a change of 21% (23% among films), against a bar of 11% and 64% for predicting no change", "least_change_taken_as_resolved": "26%"}, "refractive index": {"bar": "missed, with an error in a change of 4.1% among films, against a bar of 3.5% and 19% for predicting no change", "least_change_taken_as_resolved": "7%"}, "dielectric constant κ": {"bar": "missed, with an error in a change of 37% (45% among films), against a bar of 15% and 90% for predicting no change", "least_change_taken_as_resolved": "45%"}, "Tauc gap": {"bar": "missed, with an error in a change of 23%, against a bar of 9% and 39% for predicting no change", "least_change_taken_as_resolved": "26%"}, "mean bond length": {"bar": "missed, with an error in a change of 2.7% among films, against a bar of 2% and 22% for predicting no change", "least_change_taken_as_resolved": "4%"}, "mean coordination number": {"bar": "missed, with an error in a change of 13% (15% among films), against a bar of 10% and 69% for predicting no change", "least_change_taken_as_resolved": "17%"}}}, "atoms_in_the_cell": {"Al": 14, "La": 6, "N": 22, "O": 35, "Si": 19}, "density_g_per_cm3": 3.683, "youngs_modulus_gpa": 148.865, "mean_coordination": 4.692, "mean_bond_length_angstrom": 1.977, "formation_energy_ev_per_atom": -2.388, "bulk_modulus_gpa": 98.703, "shear_modulus_gpa": 59.611, "failures": [], "structure_from_the_learned_potential": {"cubic_cell_side_angstrom": 10.578, "positions_angstrom": {"Al": [[2.084, 4.701, 10.311], [6.764, 1.863, 2.952], [6.141, 9.575, 2.461], [2.671, 8.158, 9.926], [4.14, 8.249, 4.246], [7.944, 9.362, 7.191], [2.786, 6.744, 1.815], [7.169, 4.19, 4.959], [9.395, 2.963, 7.067], [8.556, 8.783, 10.273], [5.523, 9.024, 10.432], [4.12, 5.023, 6.11], [4.494, 6.142, 9.806], [1.468, 6.394, 4.749]], "La": [[4.89, 2.005, 0.368], [0.48, 0.113, 9.159], [8.296, 7.252, 3.568], [0.744, 9.128, 2.905], [7.884, 5.974, 7.44], [3.845, 1.273, 5.041]], "N": [[2.343, 5.658, 6.217], [4.877, 10.219, 1.261], [2.803, 6.312, 10.518], [4.261, 5.49, 2.342], [9.667, 8.434, 7.374], [5.422, 10.511, 9.202], [7.688, 3.372, 3.423], [4.466, 7.826, 8.928], [7.242, 9.08, 0.92], [0.604, 9.967, 5.368], [9.838, 9.836, 0.495], [8.383, 3.624, 0.586], [6.587, 0.251, 3.904], [3.438, 1.838, 9.019], [0.35, 1.996, 0.028], [5.076, 2.599, 2.687], [5.656, 7.877, 3.158], [0.847, 3.177, 2.443], [8.945, 9.725, 3.019], [2.624, 8.598, 1.26], [10.512, 7.434, 4.714], [1.341, 1.978, 4.993]], "O": [[0.985, 8.234, 9.322], [3.438, 9.856, 3.554], [3.796, 0.207, 6.909], [5.299, 4.481, 4.751], [10.209, 1.393, 7.116], [2.702, 3.273, 0.649], [6.982, 2.074, 9.269], [7.861, 3.577, 6.491], [8.44, 9.228, 5.431], [2.32, 0.805, 1.674], [4.336, 4.374, 9.379], [6.995, 5.655, 2.076], [5.224, 6.044, 7.053], [4.43, 8.269, 5.954], [2.767, 9.921, 9.297], [6.902, 4.806, 9.159], [8.065, 9.994, 8.973], [3.99, 3.418, 6.846], [7.147, 0.42, 7.02], [0.769, 4.837, 4.09], [2.72, 7.272, 3.804], [1.977, 4.149, 8.521], [7.642, 5.872, 5.178], [7.632, 1.127, 1.53], [0.229, 6.035, 8.088], [5.469, 7.061, 0.507], [9.374, 5.249, 2.424], [3.076, 3.644, 4.054], [9.231, 3.38, 8.91], [1.103, 6.286, 2.109], [0.049, 4.08, 6.616], [9.169, 1.163, 4.844], [6.707, 8.098, 7.375], [0.33, 4.649, 0.307], [9.036, 7.256, 9.564]], "Si": [[5.574, 6.528, 2.071], [0.114, 0.976, 5.547], [3.86, 0.283, 8.509], [1.2, 4.995, 7.252], [3.351, 9.998, 1.861], [7.672, 3.523, 9.615], [5.081, 7.685, 7.313], [4.487, 4.066, 3.273], [10.201, 8.692, 5.774], [8.207, 10.512, 4.331], [1.459, 3.304, 4.04], [0.38, 4.864, 2.327], [10.361, 7.491, 8.611], [9.976, 3.341, 10.492], [6.852, 0.544, 8.593], [1.556, 2.221, 1.197], [3.525, 3.344, 8.383], [8.515, 10.317, 1.474], [8.031, 4.336, 2.118]]}}, "structure_relaxed_by_dft": {"cubic_cell_side_angstrom": 10.562, "positions_angstrom": {"Al": [[2.063, 4.699, 10.284], [6.77, 1.868, 2.931], [6.125, 9.573, 2.465], [2.674, 8.133, 9.901], [4.124, 8.236, 4.241], [7.933, 9.349, 7.188], [2.778, 6.736, 1.795], [7.155, 4.192, 4.952], [9.36, 2.95, 7.057], [8.547, 8.761, 10.271], [5.513, 8.985, 10.414], [4.11, 5.008, 6.099], [4.501, 6.122, 9.785], [1.464, 6.389, 4.745]], "La": [[4.846, 1.975, 0.366], [0.517, 0.109, 9.141], [8.281, 7.266, 3.553], [0.752, 9.092, 2.902], [7.859, 5.966, 7.437], [3.868, 1.29, 5.021]], "N": [[2.336, 5.648, 6.212], [4.869, 10.195, 1.254], [2.804, 6.301, 10.488], [4.255, 5.488, 2.335], [9.639, 8.398, 7.366], [5.417, 10.499, 9.197], [7.69, 3.369, 3.427], [4.477, 7.815, 8.92], [7.245, 9.063, 0.947], [0.61, 9.946, 5.394], [9.836, 9.82, 0.497], [8.363, 3.626, 0.595], [6.586, 0.263, 3.892], [3.386, 1.814, 8.996], [0.345, 1.996, 0.014], [5.082, 2.598, 2.665], [5.641, 7.874, 3.161], [0.834, 3.167, 2.443], [8.958, 9.742, 3.031], [2.61, 8.586, 1.25], [10.487, 7.422, 4.698], [1.371, 1.96, 4.994]], "O": [[0.998, 8.209, 9.284], [3.429, 9.842, 3.543], [3.836, 0.201, 6.881], [5.29, 4.461, 4.738], [10.209, 1.393, 7.131], [2.689, 3.283, 0.642], [6.956, 2.087, 9.251], [7.823, 3.582, 6.494], [8.436, 9.229, 5.432], [2.333, 0.819, 1.655], [4.322, 4.351, 9.357], [6.985, 5.66, 2.078], [5.225, 6.022, 7.04], [4.406, 8.237, 5.946], [2.782, 9.883, 9.262], [6.871, 4.83, 9.183], [8.049, 9.972, 8.973], [3.977, 3.393, 6.822], [7.157, 0.438, 7.017], [0.779, 4.832, 4.082], [2.706, 7.265, 3.789], [1.961, 4.127, 8.502], [7.634, 5.875, 5.16], [7.627, 1.126, 1.511], [0.208, 6.001, 8.075], [5.456, 7.063, 0.513], [9.359, 5.262, 2.431], [3.073, 3.628, 4.028], [9.193, 3.384, 8.892], [1.1, 6.278, 2.102], [0.036, 4.055, 6.591], [9.168, 1.186, 4.863], [6.696, 8.089, 7.356], [0.316, 4.648, 0.296], [9.024, 7.236, 9.563]], "Si": [[5.563, 6.53, 2.074], [0.133, 0.974, 5.558], [3.867, 0.278, 8.483], [1.187, 4.972, 7.231], [3.346, 9.979, 1.848], [7.641, 3.534, 9.615], [5.073, 7.667, 7.305], [4.481, 4.062, 3.251], [10.181, 8.674, 5.773], [8.205, 10.52, 4.339], [1.453, 3.289, 4.038], [0.377, 4.86, 2.335], [10.343, 7.462, 8.602], [9.948, 3.339, 10.47], [6.844, 0.55, 8.592], [1.544, 2.23, 1.186], [3.507, 3.322, 8.364], [8.514, 10.298, 1.477], [8.021, 4.341, 2.129]]}}, "run_times": ["melt and quench on the learned potential PET-MAD-S 1.6 (with VASP's single points, to correct its pressure), 6 runs (96 to 101 atoms): 5,783 to 7,883 s each on 4 vCPUs (AMD EPYC).", "r²SCAN+rVV10 relaxation in VASP, 6 runs (96 to 101 atoms): 397 to 1,462 s each on 16 vCPUs (AMD EPYC).", "r²SCAN response to a field in VASP, 4 runs (96 to 101 atoms): 1,432 to 2,397 s each on 16 vCPUs (AMD EPYC).", "r²SCAN+rVV10 force constants in VASP, 4 runs (96 to 101 atoms): 665 to 2,652 s each on 16 vCPUs (AMD EPYC, Intel Xeon).", "r²SCAN+rVV10 elastic constants in VASP, 6 runs (96 to 101 atoms): 806 to 1,992 s each on 16 vCPUs (AMD EPYC, Intel Xeon).", "HSE06 levels in VASP, 4 runs (96 to 101 atoms): 169 to 284 s each on 16 vCPUs (AMD EPYC).", "r²SCAN optical spectrum in VASP, 4 runs (96 to 101 atoms): 572 to 1,097 s each on 16 vCPUs (AMD EPYC)."]}